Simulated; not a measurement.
{"what": "the O 1s XPS line, atom by atom", "series": ["the O 1s line in this stack, by the atom's bonds and depth, with typical atoms of the commonest and the most unlike bondings", "the O 1s line of O in each bonding at an interface, from that of the amorphous SiO₂ there, by the stack"], "stack": "SiO₂ on the polar faces of 4H-SiC (model 3)", "model": "The clean cell has 280 atoms and is 11.1 × 11.1 Å in the plane. It repeats 15 Å of 4H-SiC and 12 Å of amorphous SiO₂, with no vacuum. In the plane the 4H-SiC has r²SCAN's lattice constant (a = 3.078 Å). The film is one small, fully bonded network of about 2.2 g/cm³, which stands in for the glass. Interface 1 has 11 Si–O bonds to the film, with one C adatom on a hollow between three Si (the H3 site). Interface 2 has six C–Si and three C–O bonds to the film. The cell is one of 48 networks that were annealed by switching bonds under a model of springs, with eight H atoms on chosen sorts of site. The learned potential PET-MAD relaxed the lowest, and r²SCAN chose among eight for a low energy, a clean gap, a small field in the channel and a usual density. The cell was aged until 47 anneals and pushes with PET-MAD proposed nothing that r²SCAN put 0.01 eV lower. r²SCAN then relaxed its atoms and its period. A real interface has many local structures, and this is only one.", "method": "XPS binding energies by ΔSCF in VASP 6.6.1, with plane waves to 420 eV and PAW potentials, in the screened hybrid HSE06, the meta-GGA r²SCAN and the GGA PBEsol, each self-consistent. A binding energy is the total energy with one core electron taken from one atom, less the ground state's, with the atoms held. The valence electrons relax about the hole. The hole is spherical and has no spin, and the other core electrons are frozen, so there are no multiplets, spin–orbit splittings, satellites or widths. The structures were relaxed beforehand in our DFT code's HSE06. The runs have the one k-point (¼, ¼, ¼). The electron leaves the cell, and the hole's periodic images are removed by this study's own solution of Komsa and Pasquarello's model, with the layers' calculated optical permittivities. That leaves a lone hole at its nearest interface, with the thick layer on each side going on for ever, and with any layer of under 8.5 Å between them as it is. No layer has free carriers. The PAW files are C, H, O and Si_GW. VASP's warning from BRMIX comes once, as a charged cell's run starts from neutral atoms' densities, and is harmless there. Where mixing didn't settle, a run went on by direct minimisation, and any error from FEXCP is that first try's.", "known_errors": "Against measurements, this study's HSE06 values (r²SCAN's at metals) were off on average by 0.32 eV (28.4%) in 55 shifts of atoms at interfaces or defects (with the right sign in 50 of the 51 of 0.3 eV or more), 0.33 eV (12.1%) in 16 shifts between layers (with the right sign in 16 of the 16 of 0.3 eV or more) and 0.42 eV (42% of a typical shift of 1 eV) in 38 lines counted from another element's or from a metal's Fermi level. Our marks are 25% with nine right signs in ten for each of the first two groups, and 0.5 eV for the third. By those, the first misses. Without GeO₂'s values, whose miss led us to change Ge's PAW file, the first group was 0.29 eV (26.6%) off, and the first misses. 49 more measured values have no calculated one. A measured peak's assignment to a bonding is itself often inferred, and some were measured on another shell, as Ga's and Ge's 3d. Of the shifts in the first two groups, O's 12 were 0.50 eV (32.1%) off. As a test of the frozen core, HSE06's shifts between gas molecules were set against all-electron ΔSCF in PySCF: O 1s was, on average over 15 shifts, 0.02 eV (1%) off. In r²SCAN, a cell of twice the area moved six shifts in three clean stacks by up to 0.04 eV (4% of a shift of 1 eV), and a 4 × 4 mesh of k-points by up to 0.01. A shift between two layers includes this model's interface dipole. Its error can only be judged from the band offsets, which have the functional's own error too. In our DFT code's HSE06 its barrier for holes from 4H-SiC into amorphous SiO₂, at its (0001) face, is 0.30 eV (11%) under the median of 4 laboratories' measurements, which span 1.1 eV.", "conventions": "A shift is positive where the binding energy is higher, and counts from a layer's mean line in the clean stack: O 1s from that of the amorphous SiO₂. A mean line is that of the layer's regular inner atoms, with their mean initial state and the mean screening of up to three of them. A shift's initial-state part is that of the core's Kohn–Sham level in the ground state, and its final-state part is the rest, which comes from how the hole is screened. Each binding energy is calculated as a difference from the same line in a gas, and put on an absolute scale by the measured O 1s at 539.9 eV in H₂O (as given in Huang, J. Chem. Theory Comput., 20, 7990, 2024). A shift uses no measured value. The valence edge of 4H-SiC is its bulk's, at the layer's middle in the clean stack, in each functional's own bands, and a crystal's includes spin–orbit coupling. Its distance from this cell's last filled level is our DFT code's, with r²SCAN's for PBEsol. A measurement from the Fermi level is higher by that level's height over the edge. An IAO charge is an atom's charge in our DFT code's intrinsic atomic orbitals, in HSE06, without the hole. Atoms keep their numbers in the clean stack. A depth counts from the plane that divides two layers, which an interface's own atoms can lie on either side of. Interface 1 is the Si face, (0001), of 4H-SiC under SiO₂. Interface 2 is the C face, (000-1), of 4H-SiC under SiO₂.", "mean_lines": [{"line": "O 1s", "layer": "amorphous SiO₂", "inner_atoms": 29, "of_which_a_hole_counts_in_the_mean": 3, "shift_eV": "the zero", "O 1s binding energy from the valence edge of 4H-SiC, eV": {"HSE06": 531.07, "r²SCAN": 531.56, "PBEsol": 531.79}, "standard_deviation_of_their_initial_state_shifts_in_PBEsol_eV": 0.1, "slope_of_the_layer's_initial_state_shifts_along_z_in_PBEsol_eV_per_nm": 0.19, "part of the line that is screening by the other layers, in the continuum model, eV": -0.16}], "atoms_with_a_hole": [{"atom": "O276", "place": "1.0 Å into the amorphous SiO₂ from interface 1", "bonds_angstrom": {"Si208": 1.645, "Si174": 1.672}, "bond_angles_degrees": [136], "iao_charge": -0.9, "O 1s shift, eV": {"HSE06": -0.76, "r²SCAN": -0.74, "PBEsol": -0.79}, "parts_of_PBEsol's_shift_eV": {"initial_state": 0.0, "final_state": -0.79}}, {"atom": "O249", "place": "5.0 Å into the amorphous SiO₂ from interface 1", "bonds_angstrom": {"Si195": 1.625, "Si213": 1.631}, "bond_angles_degrees": [125], "iao_charge": -0.93, "O 1s shift, eV": {"HSE06": -0.13, "r²SCAN": -0.13, "PBEsol": -0.16}, "parts_of_PBEsol's_shift_eV": {"initial_state": -0.09, "final_state": -0.07}}, {"atom": "O246", "place": "5.4 Å into the amorphous SiO₂ from interface 1", "bonds_angstrom": {"Si209": 1.608, "Si205": 1.609}, "bond_angles_degrees": [158], "iao_charge": -0.92, "O 1s shift, eV": {"HSE06": 0.08, "r²SCAN": 0.09, "PBEsol": 0.08}, "parts_of_PBEsol's_shift_eV": {"initial_state": 0.0, "final_state": 0.08}}, {"atom": "O262", "place": "5.7 Å into the amorphous SiO₂ from interface 1", "bonds_angstrom": {"Si204": 1.613, "Si209": 1.628}, "bond_angles_degrees": [142], "iao_charge": -0.93, "O 1s shift, eV": {"HSE06": 0.01, "r²SCAN": 0.01, "PBEsol": 0.0}, "parts_of_PBEsol's_shift_eV": {"initial_state": 0.01, "final_state": -0.01}}, {"atom": "O255", "place": "0.6 Å into the amorphous SiO₂ from interface 2", "bonds_angstrom": {"C11": 1.46, "Si197": 1.654}, "bond_angles_degrees": [110], "iao_charge": -0.66, "O 1s shift, eV": {"HSE06": -0.91, "r²SCAN": -0.94, "PBEsol": -0.87}, "parts_of_PBEsol's_shift_eV": {"initial_state": 0.25, "final_state": -1.12}}], "agreement_of_the_functionals_on_those_shifts": {"margin": 0.1, "all methods": {"on_each_atom's_sign": {"agree": 3, "disagree": 0, "too_close_to_tell": 2}, "on_each_pair's_order": {"agree": 8, "disagree": 0, "too_close_to_tell": 2}}, "r²SCAN against HSE06": {"on_each_atom's_sign": {"agree": 3, "disagree": 0, "too_close_to_tell": 2}, "on_each_pair's_order": {"agree": 9, "disagree": 0, "too_close_to_tell": 1}, "mean_difference": 0.0, "mean_absolute_difference_as_percent_of_the_mean_size": 3.2, "mean_absolute_difference_in_changes_between_atoms_as_percent_of_their_mean_size": 4.0}, "PBEsol against HSE06": {"on_each_atom's_sign": {"agree": 3, "disagree": 0, "too_close_to_tell": 2}, "on_each_pair's_order": {"agree": 8, "disagree": 0, "too_close_to_tell": 2}, "mean_difference": -0.006, "mean_absolute_difference_as_percent_of_the_mean_size": 5.8, "mean_absolute_difference_in_changes_between_atoms_as_percent_of_their_mean_size": 6.2}}, "PBEsol's initial-state shifts of all the O atoms, with no hole": [{"layer": "amorphous SiO₂", "bonded_to": "one C and one Si", "atoms": 3, "mean_eV": 0.39, "range_eV": [0.25, 0.61]}, {"layer": "amorphous SiO₂", "bonded_to": "two Si", "atoms": 59, "mean_eV": -0.04, "range_eV": [-0.45, 0.31]}], "median minutes for one hole on 32 CPUs, with each functional starting from the last one's orbitals": {"PBEsol": 3.4, "r²SCAN": 4.1, "HSE06": 15.8}, "run_times": ["single points of the ground state in VASP, in PBEsol, then r²SCAN, then HSE06 (280 atoms): 1,972 s on 32 vCPUs (AMD EPYC).", "single points with a core hole in VASP, in PBEsol, then r²SCAN, then HSE06, 5 runs (280 atoms): 1,056 to 1,889 s each on 32 vCPUs (AMD EPYC, Intel Xeon)."]}